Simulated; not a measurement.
{"material": "amorphous Ga₀.₈Mg₀.₂O₁.₄ on GaN", "family": "amorphous insulators on GaN and silicon carbide", "design": {"channel": "GaN", "host": "Ga", "guest": "Mg", "share": 0.2, "nitrogen": 0}, "what": "one periodic stack of amorphous Ga₀.₈Mg₀.₂O₁.₄ and GaN(0001), with two interfaces", "formula": "Ga164Mg11H18N120O86", "method": "Quenched from the melt with the learned potential PET-MAD, and partly relaxed in r²SCAN with the channel's inner planes held. The barriers use this stack's line-up, HSE06 edges for the channel, and dielectric-dependent PBE0 edges for the vibrating glass. The channel is two mirrored halves, whose backs are capped with hydrogen and face each other across a gap.", "check_against_measurements": {"summary": "Barriers for holes were compared with 18 photoemission values from three groups, mostly of simple oxides on GaN. A change of insulator within one group's values was 0.63 eV off, against 1.03 eV for predicting no change, but among the metal oxides alone it was hardly better than predicting no change. Barriers for electrons failed the same check (1.6 eV off, no better than no change), and oxynitrides, the interface's own dipole and the other properties are unchecked.", "properties": {"barrier for holes": {"bar": "missed, with an error in a change of 0.63 eV, where 0.5 was allowed and predicting no change gives 1.03", "least_change_taken_as_resolved": "0.65 eV"}}, "failed": {"barrier for electrons": "an error in a change of 1.63 eV, against a bar of 0.50 and 1.60 for predicting no change"}}, "known_limit": "Against 12 measured cases on GaN and SiC, ten of this method's conduction edges were within about 0.8 eV, as often high as low. MgO's was about 3 eV too low, and that of an oxide of Al and Ti 1.5 eV too high. So a change in the barrier for electrons between insulators was no better than predicting none.", "caveats": ["By our own rule, a cell is partly crystallised if its cations' strongest Bragg peak is over half a perfect crystal's. Glassy ones have 0.15 to 0.4 of it, and some lie between.", "The hybrid's gaps of these glasses can miss those of real films by about 2 eV either way. Silica's is 9.9 eV against a measured 8.9 (Afanas'ev and Stesmans, 2000), and MgO's barriers on GaN are 2.3 eV for holes and 0.1 for electrons, against a measured 1.2 and 2.8 (Supardan and colleagues, 2019)."], "against_photoemission": "This very pair wasn't compared. In the check's Ga₂O₃ on GaN, the insulator's conduction edge over the channel's valence edge is 0.38 eV below one group's measured value, and the barrier for holes is within 0.1 eV of one group's measured value. This design may miss by another amount.", "quench_ps": 13.8, "partly_crystallised": false, "strongest_bragg_peak_of_the_cations": 0.251, "barriers_ev": {"electrons": 1.078, "holes": 0.67}, "r2scan_gap_at_one_k_point_ev": 1.76, "largest_force_left_ev_angstrom": 0.14, "structure_from_learned_potential": {"lattice_angstrom": [[9.567, 5.524, 0.0], [-9.567, 5.524, 0.0], [0.0, 0.0, 48.878]], "sites_fractional": [["Ga", 0.9971, 0.4964, 0.575], ["Ga", 0.1617, 0.8315, 0.5743], ["Ga", 0.9987, 0.9965, 0.5733], ["Ga", 0.1587, 0.326, 0.5747], ["Ga", 0.3332, 0.6617, 0.5776], ["Ga", 0.3329, 0.1662, 0.574], ["Ga", 0.5003, 0.4976, 0.5731], ["Ga", 0.6661, 0.8339, 0.5737], ["Ga", 0.4968, 0.996, 0.5725], ["Ga", 0.6654, 0.3302, 0.5713], ["Ga", 0.8309, 0.6634, 0.5743], ["Ga", 0.83, 0.1633, 0.572], ["N", 0.1666, 0.6652, 0.5629], ["N", 0.3297, 0.9974, 0.561], ["N", 0.1661, 0.163, 0.5609], ["N", 0.3296, 0.4943, 0.5622], ["N", 0.4969, 0.8291, 0.5615], ["N", 0.4979, 0.3303, 0.5601], ["N", 0.666, 0.6666, 0.5608], ["N", 0.8332, 0.9987, 0.5602], ["N", 0.6632, 0.1624, 0.5596], ["N", 0.8325, 0.499, 0.5608], ["N", 0.9963, 0.8285, 0.5607], ["N", 0.9961, 0.3316, 0.5605], ["Ga", 0.1673, 0.6665, 0.5221], ["Ga", 0.3326, 0.9998, 0.5209], ["Ga", 0.1668, 0.1665, 0.521], ["Ga", 0.3325, 0.4996, 0.5217], ["Ga", 0.4991, 0.8319, 0.5213], ["Ga", 0.4992, 0.3328, 0.5204], ["Ga", 0.6671, 0.6669, 0.5209], ["Ga", 0.8334, 0.9996, 0.5206], ["Ga", 0.6663, 0.1659, 0.5201], ["Ga", 0.8341, 0.5007, 0.5209], ["Ga", 0.9996, 0.8326, 0.5209], ["Ga", 0.9999, 0.3336, 0.5209], ["N", 0.0, 0.5, 0.5078], ["N", 0.1667, 0.8333, 0.5078], ["N", 0.0, 0.0, 0.5078], ["N", 0.1667, 0.3333, 0.5078], ["N", 0.3333, 0.6667, 0.5078], ["N", 0.3333, 0.1667, 0.5078], ["N", 0.5, 0.5, 0.5078], ["N", 0.6667, 0.8333, 0.5078], ["N", 0.5, 0.0, 0.5078], ["N", 0.6667, 0.3333, 0.5078], ["N", 0.8333, 0.6667, 0.5078], ["N", 0.8333, 0.1667, 0.5078], ["Ga", 0.0, 0.5, 0.4678], ["Ga", 0.1667, 0.8333, 0.4678], ["Ga", 0.0, 0.0, 0.4678], ["Ga", 0.1667, 0.3333, 0.4678], ["Ga", 0.3333, 0.6667, 0.4678], ["Ga", 0.3333, 0.1667, 0.4678], ["Ga", 0.5, 0.5, 0.4678], ["Ga", 0.6667, 0.8333, 0.4678], ["Ga", 0.5, 0.0, 0.4678], ["Ga", 0.6667, 0.3333, 0.4678], ["Ga", 0.8333, 0.6667, 0.4678], ["Ga", 0.8333, 0.1667, 0.4678], ["N", 0.1667, 0.6667, 0.4547], ["N", 0.3333, 1.0, 0.4547], ["N", 0.1667, 0.1667, 0.4547], ["N", 0.3333, 0.5, 0.4547], ["N", 0.5, 0.8333, 0.4547], ["N", 0.5, 0.3333, 0.4547], ["N", 0.6667, 0.6667, 0.4547], ["N", 0.8333, 1.0, 0.4547], ["N", 0.6667, 0.1667, 0.4547], ["N", 0.8333, 0.5, 0.4547], ["N", 0.0, 0.8333, 0.4547], ["N", 1.0, 0.3333, 0.4547], ["Ga", 0.1667, 0.6667, 0.4146], ["Ga", 0.3333, 1.0, 0.4146], ["Ga", 0.1667, 0.1667, 0.4146], ["Ga", 0.3333, 0.5, 0.4146], ["Ga", 0.5, 0.8333, 0.4146], ["Ga", 0.5, 0.3333, 0.4146], ["Ga", 0.6667, 0.6667, 0.4146], ["Ga", 0.8333, 1.0, 0.4146], ["Ga", 0.6667, 0.1667, 0.4146], ["Ga", 0.8333, 0.5, 0.4146], ["Ga", 0.0, 0.8333, 0.4146], ["Ga", 1.0, 0.3333, 0.4146], ["N", 0.0, 0.5, 0.4015], ["N", 0.1667, 0.8333, 0.4015], ["N", 0.0, 0.0, 0.4015], ["N", 0.1667, 0.3333, 0.4015], ["N", 0.3333, 0.6667, 0.4015], ["N", 0.3333, 0.1667, 0.4015], ["N", 0.5, 0.5, 0.4015], ["N", 0.6667, 0.8333, 0.4015], ["N", 0.5, 0.0, 0.4015], ["N", 0.6667, 0.3333, 0.4015], ["N", 0.8333, 0.6667, 0.4015], ["N", 0.8333, 0.1667, 0.4015], ["Ga", 0.0, 0.5, 0.3615], ["Ga", 0.1667, 0.8333, 0.3615], ["Ga", 0.0, 0.0, 0.3615], ["Ga", 0.1667, 0.3333, 0.3615], ["Ga", 0.3333, 0.6667, 0.3615], ["Ga", 0.3333, 0.1667, 0.3615], ["Ga", 0.5, 0.5, 0.3615], ["Ga", 0.6667, 0.8333, 0.3615], ["Ga", 0.5, 0.0, 0.3615], ["Ga", 0.6667, 0.3333, 0.3615], ["Ga", 0.8333, 0.6667, 0.3615], ["Ga", 0.8333, 0.1667, 0.3615], ["N", 0.1667, 0.6667, 0.3484], ["N", 0.3333, 1.0, 0.3484], ["N", 0.1667, 0.1667, 0.3484], ["N", 0.3333, 0.5, 0.3484], ["N", 0.5, 0.8333, 0.3484], ["N", 0.5, 0.3333, 0.3484], ["N", 0.6667, 0.6667, 0.3484], ["N", 0.8333, 1.0, 0.3484], ["N", 0.6667, 0.1667, 0.3484], ["N", 0.8333, 0.5, 0.3484], ["N", 0.0, 0.8333, 0.3484], ["N", 1.0, 0.3333, 0.3484], ["H", 0.3333, 1.0, 0.3275], ["H", 0.1667, 0.1667, 0.3275], ["H", 0.3333, 0.5, 0.3275], ["H", 0.5, 0.8333, 0.3275], ["H", 0.6667, 0.6667, 0.3275], ["H", 0.6667, 0.1667, 0.3275], ["H", 0.8333, 0.5, 0.3275], ["H", 0.0, 0.8333, 0.3275], ["H", 1.0, 0.3333, 0.3275], ["Ga", 0.0008, 0.5026, 0.9992], ["Ga", 0.1652, 0.8357, 0.0024], ["Ga", 0.9988, 0.0053, 0.9993], ["Ga", 0.1709, 0.3342, 0.0008], ["Ga", 0.3302, 0.6646, 0.9991], ["Ga", 0.3352, 0.1621, 0.9993], ["Ga", 0.5007, 0.4962, 0.0009], ["Ga", 0.6576, 0.8262, 0.0006], ["Ga", 0.5026, 0.9967, 0.0014], ["Ga", 0.6685, 0.3345, 0.001], ["Ga", 0.8326, 0.6707, 0.001], ["Ga", 0.8355, 0.1696, 0.9993], ["N", 0.1657, 0.6672, 0.0131], ["N", 0.336, 0.9999, 0.0138], ["N", 0.1703, 0.1663, 0.0127], ["N", 0.3358, 0.5012, 0.0127], ["N", 0.4944, 0.828, 0.0142], ["N", 0.4985, 0.3286, 0.0132], ["N", 0.6634, 0.6635, 0.0142], ["N", 0.8278, 0.998, 0.0119], ["N", 0.669, 0.1672, 0.0129], ["N", 0.8342, 0.5029, 0.0131], ["N", 0.999, 0.8386, 0.0136], ["N", 0.0029, 0.3355, 0.0129], ["Ga", 0.1667, 0.6663, 0.053], ["Ga", 0.334, 0.0005, 0.0534], ["Ga", 0.1674, 0.1663, 0.0529], ["Ga", 0.334, 0.5008, 0.053], ["Ga", 0.499, 0.8321, 0.0535], ["Ga", 0.4996, 0.3324, 0.0532], ["Ga", 0.6663, 0.6663, 0.0535], ["Ga", 0.8325, 0.9997, 0.0526], ["Ga", 0.6673, 0.1666, 0.0531], ["Ga", 0.834, 0.5007, 0.053], ["Ga", 0.9996, 0.8343, 0.0533], ["Ga", 0.0003, 0.3339, 0.0529], ["N", 0.0, 0.5, 0.0662], ["N", 0.1667, 0.8333, 0.0662], ["N", 0.0, 0.0, 0.0662], ["N", 0.1667, 0.3333, 0.0662], ["N", 0.3333, 0.6667, 0.0662], ["N", 0.3333, 0.1667, 0.0662], ["N", 0.5, 0.5, 0.0662], ["N", 0.6667, 0.8333, 0.0662], ["N", 0.5, 0.0, 0.0662], ["N", 0.6667, 0.3333, 0.0662], ["N", 0.8333, 0.6667, 0.0662], ["N", 0.8333, 0.1667, 0.0662], ["Ga", 0.0, 0.5, 0.1063], ["Ga", 0.1667, 0.8333, 0.1063], ["Ga", 0.0, 0.0, 0.1063], ["Ga", 0.1667, 0.3333, 0.1063], ["Ga", 0.3333, 0.6667, 0.1063], ["Ga", 0.3333, 0.1667, 0.1063], ["Ga", 0.5, 0.5, 0.1063], ["Ga", 0.6667, 0.8333, 0.1063], ["Ga", 0.5, 0.0, 0.1063], ["Ga", 0.6667, 0.3333, 0.1063], ["Ga", 0.8333, 0.6667, 0.1063], ["Ga", 0.8333, 0.1667, 0.1063], ["N", 0.1667, 0.6667, 0.1194], ["N", 0.3333, 1.0, 0.1194], ["N", 0.1667, 0.1667, 0.1194], ["N", 0.3333, 0.5, 0.1194], ["N", 0.5, 0.8333, 0.1194], ["N", 0.5, 0.3333, 0.1194], ["N", 0.6667, 0.6667, 0.1194], ["N", 0.8333, 1.0, 0.1194], ["N", 0.6667, 0.1667, 0.1194], ["N", 0.8333, 0.5, 0.1194], ["N", 0.0, 0.8333, 0.1194], ["N", 1.0, 0.3333, 0.1194], ["Ga", 0.1667, 0.6667, 0.1594], ["Ga", 0.3333, 1.0, 0.1594], ["Ga", 0.1667, 0.1667, 0.1594], ["Ga", 0.3333, 0.5, 0.1594], ["Ga", 0.5, 0.8333, 0.1594], ["Ga", 0.5, 0.3333, 0.1594], ["Ga", 0.6667, 0.6667, 0.1594], ["Ga", 0.8333, 1.0, 0.1594], ["Ga", 0.6667, 0.1667, 0.1594], ["Ga", 0.8333, 0.5, 0.1594], ["Ga", 0.0, 0.8333, 0.1594], ["Ga", 1.0, 0.3333, 0.1594], ["N", 0.0, 0.5, 0.1725], ["N", 0.1667, 0.8333, 0.1725], ["N", 0.0, 0.0, 0.1725], ["N", 0.1667, 0.3333, 0.1725], ["N", 0.3333, 0.6667, 0.1725], ["N", 0.3333, 0.1667, 0.1725], ["N", 0.5, 0.5, 0.1725], ["N", 0.6667, 0.8333, 0.1725], ["N", 0.5, 0.0, 0.1725], ["N", 0.6667, 0.3333, 0.1725], ["N", 0.8333, 0.6667, 0.1725], ["N", 0.8333, 0.1667, 0.1725], ["Ga", 0.0, 0.5, 0.2125], ["Ga", 0.1667, 0.8333, 0.2125], ["Ga", 0.0, 0.0, 0.2125], ["Ga", 0.1667, 0.3333, 0.2125], ["Ga", 0.3333, 0.6667, 0.2125], ["Ga", 0.3333, 0.1667, 0.2125], ["Ga", 0.5, 0.5, 0.2125], ["Ga", 0.6667, 0.8333, 0.2125], ["Ga", 0.5, 0.0, 0.2125], ["Ga", 0.6667, 0.3333, 0.2125], ["Ga", 0.8333, 0.6667, 0.2125], ["Ga", 0.8333, 0.1667, 0.2125], ["N", 0.1667, 0.6667, 0.2256], ["N", 0.3333, 1.0, 0.2256], ["N", 0.1667, 0.1667, 0.2256], ["N", 0.3333, 0.5, 0.2256], ["N", 0.5, 0.8333, 0.2256], ["N", 0.5, 0.3333, 0.2256], ["N", 0.6667, 0.6667, 0.2256], ["N", 0.8333, 1.0, 0.2256], ["N", 0.6667, 0.1667, 0.2256], ["N", 0.8333, 0.5, 0.2256], ["N", 0.0, 0.8333, 0.2256], ["N", 1.0, 0.3333, 0.2256], ["H", 0.3333, 1.0, 0.2465], ["H", 0.1667, 0.1667, 0.2465], ["H", 0.3333, 0.5, 0.2465], ["H", 0.5, 0.8333, 0.2465], ["H", 0.6667, 0.6667, 0.2465], ["H", 0.6667, 0.1667, 0.2465], ["H", 0.8333, 0.5, 0.2465], ["H", 0.0, 0.8333, 0.2465], ["H", 1.0, 0.3333, 0.2465], ["O", 0.1802, 0.2973, 0.8694], ["O", 0.2975, 0.6441, 0.9607], ["Mg", 0.1195, 0.5302, 0.6861], ["O", 0.2596, 0.0136, 0.8076], ["Ga", 0.3281, 0.0021, 0.6257], ["O", 0.7681, 0.9394, 0.7074], ["O", 0.5781, 0.1134, 0.818], ["Ga", 0.6775, 0.6809, 0.6283], ["O", 0.9472, 0.7058, 0.809], ["O", 0.8227, 0.4058, 0.8126], ["O", 0.0144, 0.7613, 0.9185], ["O", 0.0366, 0.9161, 0.8576], ["Ga", 0.8378, 0.3578, 0.9447], ["O", 0.9403, 0.4233, 0.6612], ["O", 0.9864, 0.3442, 0.7638], ["Ga", 0.8441, 0.0052, 0.629], ["Ga", 0.9388, 0.7457, 0.8441], ["O", 0.978, 0.4741, 0.6124], ["Mg", 0.6858, 0.4074, 0.7835], ["O", 0.3191, 0.2202, 0.7635], ["Mg", 0.8983, 0.1443, 0.6939], ["Ga", 0.9899, 0.6981, 0.696], ["Ga", 0.1808, 0.0485, 0.8396], ["O", 0.807, 0.241, 0.7094], ["O", 0.8412, 0.6049, 0.8663], ["Ga", 0.1008, 0.2965, 0.7419], ["Ga", 0.7417, 0.0556, 0.9176], ["O", 0.6758, 0.3371, 0.9628], ["Ga", 0.758, 0.2443, 0.833], ["Ga", 0.0256, 0.2712, 0.886], ["Mg", 0.9983, 0.8665, 0.9471], ["Ga", 0.9816, 0.5519, 0.7987], ["Ga", 0.5092, 0.5244, 0.8983], ["O", 0.1595, 0.8671, 0.6123], ["O", 0.3616, 0.1505, 0.8536], ["O", 0.6322, 0.1928, 0.6609], ["O", 0.4918, 0.4693, 0.8637], ["O", 0.8514, 0.4709, 0.9135], ["O", 0.1107, 0.2789, 0.6104], ["Ga", 0.6352, 0.1489, 0.7285], ["Ga", 0.3358, 0.8382, 0.6869], ["Ga", 0.3423, 0.9719, 0.9487], ["O", 0.4954, 0.9551, 0.7068], ["Ga", 0.1335, 0.047, 0.6954], ["Ga", 0.8008, 0.8132, 0.6895], ["Ga", 0.4106, 0.3886, 0.7833], ["O", 0.6904, 0.6374, 0.9134], ["O", 0.4345, 0.4349, 0.7094], ["O", 0.5368, 0.6125, 0.6558], ["Mg", 0.2186, 0.2347, 0.6398], ["Ga", 0.5524, 0.4894, 0.6805], ["O", 0.1634, 0.8597, 0.9648], ["Ga", 0.4383, 0.1506, 0.8177], ["Ga", 0.4974, 0.3107, 0.8695], ["O", 0.3493, 0.1766, 0.6129], ["Ga", 0.1715, 0.0797, 0.7817], ["O", 0.3313, 0.6731, 0.6774], ["O", 0.3539, 0.9783, 0.6619], ["O", 0.8243, 0.8391, 0.6524], ["O", 0.1336, 0.4207, 0.7141], ["O", 0.9273, 0.1118, 0.9106], ["O", 0.0291, 0.1369, 0.768], ["O", 0.8838, 0.2805, 0.8667], ["Mg", 0.6647, 0.1052, 0.7842], ["Ga", 0.5171, 0.3223, 0.9456], ["Ga", 0.2198, 0.3417, 0.8339], ["O", 0.0045, 0.034, 0.9614], ["O", 0.1494, 0.1649, 0.8169], ["O", 0.7242, 0.2096, 0.9181], ["O", 0.0487, 0.1324, 0.7146], ["O", 0.0616, 0.9174, 0.7624], ["Ga", 0.6547, 0.1539, 0.626], ["O", 0.8101, 0.1342, 0.8108], ["Ga", 0.8558, 0.6368, 0.9025], ["O", 0.085, 0.3731, 0.9198], ["O", 0.3187, 0.8334, 0.9248], ["Mg", 0.9323, 0.966, 0.7417], ["Ga", 0.2202, 0.5052, 0.79], ["O", 0.0889, 0.3741, 0.8159], ["Ga", 0.8909, 0.5439, 0.6371], ["O", 0.4153, 0.5838, 0.9203], ["O", 0.1869, 0.3289, 0.9628], ["O", 0.6623, 0.3121, 0.6093], ["Ga", 0.6564, 0.6611, 0.9491], ["Ga", 0.2521, 0.4825, 0.9389], ["Ga", 0.6312, 0.6268, 0.7386], ["O", 0.7891, 0.7707, 0.7553], ["O", 0.8876, 0.5602, 0.7659], ["O", 0.2756, 0.4403, 0.7597], ["O", 0.3546, 0.4744, 0.8103], ["O", 0.701, 0.6343, 0.7022], ["O", 0.524, 0.4803, 0.963], ["Ga", 0.7691, 0.3534, 0.6839], ["Ga", 0.357, 0.5904, 0.6466], ["O", 0.8338, 0.6611, 0.6131], ["Ga", 0.5506, 0.3595, 0.6296], ["O", 0.5099, 0.6971, 0.7331], ["O", 0.6482, 0.2863, 0.8625], ["O", 0.5939, 0.7705, 0.9649], ["O", 0.9779, 0.9782, 0.6107], ["Ga", 0.9729, 0.2263, 0.7934], ["O", 0.8626, 0.2025, 0.9613], ["O", 0.7897, 0.1276, 0.6097], ["O", 0.6828, 0.2625, 0.7596], ["O", 0.5113, 0.3305, 0.8063], ["O", 0.4958, 0.3435, 0.9095], ["O", 0.1667, 0.6325, 0.7934], ["O", 0.5812, 0.2647, 0.7074], ["O", 0.7062, 0.4692, 0.6563], ["O", 0.8853, 0.5147, 0.7066], ["O", 0.1638, 0.7277, 0.7025], ["O", 0.61, 0.8829, 0.9155], ["Ga", 0.0167, 0.196, 0.9448], ["O", 0.9931, 0.5104, 0.9615], ["O", 0.9917, 0.7123, 0.657], ["O", 0.201, 0.4147, 0.6547], ["O", 0.6839, 0.8373, 0.6116], ["O", 0.6454, 0.0117, 0.7506], ["O", 0.4333, 0.3028, 0.66], ["O", 0.4888, 0.0112, 0.6108], ["O", 0.3729, 0.1517, 0.9603], ["Ga", 0.7796, 0.333, 0.888], ["Mg", 0.336, 0.5309, 0.7212], ["Ga", 0.0156, 0.8706, 0.6368], ["O", 0.9227, 0.1533, 0.6541], ["O", 0.3487, 0.661, 0.6141], ["Ga", 0.0232, 0.3419, 0.6363], ["Ga", 0.9249, 0.7426, 0.7718], ["Ga", 0.4629, 0.8007, 0.9396], ["Mg", 0.4292, 0.2807, 0.7301], ["Mg", 0.1222, 0.6908, 0.9389], ["O", 0.5704, 0.4725, 0.7602], ["O", 0.4923, 0.9656, 0.9643], ["O", 0.1286, 0.0405, 0.6573], ["O", 0.9792, 0.8601, 0.7041], ["Ga", 0.452, 0.1554, 0.6798], ["O", 0.3107, 0.1103, 0.7062], ["Ga", 0.5919, 0.8788, 0.7244], ["O", 0.5437, 0.5011, 0.61], ["O", 0.8284, 0.7157, 0.9649], ["Mg", 0.8813, 0.4082, 0.741]]}, "structure_after_r2scan": {"lattice_angstrom": [[9.567, 5.524, 0.0], [-9.567, 5.524, 0.0], [0.0, 0.0, 48.878]], "sites_fractional": [["Ga", 0.9985, 0.4978, 0.5748], ["Ga", 0.1636, 0.8329, 0.5745], ["Ga", 0.0003, 0.9982, 0.5733], ["Ga", 0.1609, 0.3279, 0.575], ["Ga", 0.3355, 0.6638, 0.5773], ["Ga", 0.333, 0.1662, 0.5738], ["Ga", 0.5025, 0.4992, 0.5733], ["Ga", 0.668, 0.8357, 0.5737], ["Ga", 0.4983, 0.9974, 0.5727], ["Ga", 0.6663, 0.3315, 0.5713], ["Ga", 0.8331, 0.6657, 0.5743], ["Ga", 0.8312, 0.1645, 0.5722], ["N", 0.1681, 0.6665, 0.5628], ["N", 0.3312, 0.998, 0.5608], ["N", 0.1668, 0.1647, 0.5608], ["N", 0.3318, 0.4959, 0.5622], ["N", 0.4991, 0.8312, 0.5614], ["N", 0.4986, 0.3311, 0.5602], ["N", 0.668, 0.6683, 0.5608], ["N", 0.8349, 0.0003, 0.5601], ["N", 0.6646, 0.1639, 0.5596], ["N", 0.8336, 0.5005, 0.5608], ["N", 0.9985, 0.8307, 0.5606], ["N", 0.9977, 0.3325, 0.5607], ["Ga", 0.1674, 0.6668, 0.5221], ["Ga", 0.3327, 0.9998, 0.521], ["Ga", 0.1668, 0.1668, 0.5211], ["Ga", 0.3327, 0.4996, 0.5219], ["Ga", 0.4994, 0.8322, 0.5214], ["Ga", 0.4993, 0.333, 0.5206], ["Ga", 0.6673, 0.6671, 0.521], ["Ga", 0.8335, 0.9998, 0.5206], ["Ga", 0.6664, 0.166, 0.5202], ["Ga", 0.8342, 0.5009, 0.521], ["Ga", 0.9998, 0.8328, 0.521], ["Ga", 0.0001, 0.3336, 0.521], ["N", 0.0, 0.5, 0.5078], ["N", 0.1667, 0.8333, 0.5078], ["N", 0.0, 0.0, 0.5078], ["N", 0.1667, 0.3333, 0.5078], ["N", 0.3333, 0.6667, 0.5078], ["N", 0.3333, 0.1667, 0.5078], ["N", 0.5, 0.5, 0.5078], ["N", 0.6667, 0.8333, 0.5078], ["N", 0.5, 0.0, 0.5078], ["N", 0.6667, 0.3333, 0.5078], ["N", 0.8333, 0.6667, 0.5078], ["N", 0.8333, 0.1667, 0.5078], ["Ga", 0.0, 0.5, 0.4678], ["Ga", 0.1667, 0.8333, 0.4678], ["Ga", 0.0, 0.0, 0.4678], ["Ga", 0.1667, 0.3333, 0.4678], ["Ga", 0.3333, 0.6667, 0.4678], ["Ga", 0.3333, 0.1667, 0.4678], ["Ga", 0.5, 0.5, 0.4678], ["Ga", 0.6667, 0.8333, 0.4678], ["Ga", 0.5, 0.0, 0.4678], ["Ga", 0.6667, 0.3333, 0.4678], ["Ga", 0.8333, 0.6667, 0.4678], ["Ga", 0.8333, 0.1667, 0.4678], ["N", 0.1667, 0.6667, 0.4547], ["N", 0.3333, 1.0, 0.4547], ["N", 0.1667, 0.1667, 0.4547], ["N", 0.3333, 0.5, 0.4547], ["N", 0.5, 0.8333, 0.4547], ["N", 0.5, 0.3333, 0.4547], ["N", 0.6667, 0.6667, 0.4547], ["N", 0.8333, 1.0, 0.4547], ["N", 0.6667, 0.1667, 0.4547], ["N", 0.8333, 0.5, 0.4547], ["N", 0.0, 0.8333, 0.4547], ["N", 1.0, 0.3333, 0.4547], ["Ga", 0.1667, 0.6667, 0.4146], ["Ga", 0.3333, 1.0, 0.4146], ["Ga", 0.1667, 0.1667, 0.4146], ["Ga", 0.3333, 0.5, 0.4146], ["Ga", 0.5, 0.8333, 0.4146], ["Ga", 0.5, 0.3333, 0.4146], ["Ga", 0.6667, 0.6667, 0.4146], ["Ga", 0.8333, 1.0, 0.4146], ["Ga", 0.6667, 0.1667, 0.4146], ["Ga", 0.8333, 0.5, 0.4146], ["Ga", 0.0, 0.8333, 0.4146], ["Ga", 1.0, 0.3333, 0.4146], ["N", 0.0, 0.5, 0.4015], ["N", 0.1667, 0.8333, 0.4015], ["N", 0.0, 0.0, 0.4015], ["N", 0.1667, 0.3333, 0.4015], ["N", 0.3333, 0.6667, 0.4015], ["N", 0.3333, 0.1667, 0.4015], ["N", 0.5, 0.5, 0.4015], ["N", 0.6667, 0.8333, 0.4015], ["N", 0.5, 0.0, 0.4015], ["N", 0.6667, 0.3333, 0.4015], ["N", 0.8333, 0.6667, 0.4015], ["N", 0.8333, 0.1667, 0.4015], ["Ga", 0.0, 0.5, 0.3615], ["Ga", 0.1667, 0.8333, 0.3615], ["Ga", 0.0, 0.0, 0.3615], ["Ga", 0.1667, 0.3333, 0.3615], ["Ga", 0.3333, 0.6667, 0.3615], ["Ga", 0.3333, 0.1667, 0.3615], ["Ga", 0.5, 0.5, 0.3615], ["Ga", 0.6667, 0.8333, 0.3615], ["Ga", 0.5, 0.0, 0.3615], ["Ga", 0.6667, 0.3333, 0.3615], ["Ga", 0.8333, 0.6667, 0.3615], ["Ga", 0.8333, 0.1667, 0.3615], ["N", 0.1667, 0.6667, 0.3484], ["N", 0.3333, 1.0, 0.3484], ["N", 0.1667, 0.1667, 0.3484], ["N", 0.3333, 0.5, 0.3484], ["N", 0.5, 0.8333, 0.3484], ["N", 0.5, 0.3333, 0.3484], ["N", 0.6667, 0.6667, 0.3484], ["N", 0.8333, 1.0, 0.3484], ["N", 0.6667, 0.1667, 0.3484], ["N", 0.8333, 0.5, 0.3484], ["N", 0.0, 0.8333, 0.3484], ["N", 1.0, 0.3333, 0.3484], ["H", 0.3333, 1.0, 0.3275], ["H", 0.1667, 0.1667, 0.3275], ["H", 0.3333, 0.5, 0.3275], ["H", 0.5, 0.8333, 0.3275], ["H", 0.6667, 0.6667, 0.3275], ["H", 0.6667, 0.1667, 0.3275], ["H", 0.8333, 0.5, 0.3275], ["H", 0.0, 0.8333, 0.3275], ["H", 1.0, 0.3333, 0.3275], ["Ga", 0.0015, 0.5037, 0.999], ["Ga", 0.1662, 0.8368, 0.0022], ["Ga", 0.9997, 0.0066, 0.9992], ["Ga", 0.1719, 0.3354, 0.0007], ["Ga", 0.3311, 0.6659, 0.999], ["Ga", 0.336, 0.1634, 0.9992], ["Ga", 0.5019, 0.4977, 0.0008], ["Ga", 0.6585, 0.8274, 0.0003], ["Ga", 0.5035, 0.9979, 0.0013], ["Ga", 0.669, 0.3354, 0.0008], ["Ga", 0.8334, 0.672, 0.0009], ["Ga", 0.8363, 0.1706, 0.9992], ["N", 0.1665, 0.6684, 0.013], ["N", 0.3369, 0.0014, 0.0137], ["N", 0.1712, 0.1676, 0.0127], ["N", 0.3368, 0.5025, 0.0127], ["N", 0.4955, 0.8292, 0.0141], ["N", 0.4993, 0.3299, 0.0131], ["N", 0.6644, 0.665, 0.0142], ["N", 0.8287, 0.9992, 0.0119], ["N", 0.6699, 0.1683, 0.0129], ["N", 0.8348, 0.5039, 0.013], ["N", 0.0001, 0.8398, 0.0136], ["N", 0.0039, 0.3366, 0.0128], ["Ga", 0.1667, 0.6664, 0.0529], ["Ga", 0.3341, 0.0007, 0.0534], ["Ga", 0.1675, 0.1665, 0.0529], ["Ga", 0.3341, 0.5009, 0.0529], ["Ga", 0.499, 0.8322, 0.0534], ["Ga", 0.4996, 0.3325, 0.0531], ["Ga", 0.6664, 0.6665, 0.0535], ["Ga", 0.8325, 0.9998, 0.0525], ["Ga", 0.6674, 0.1668, 0.053], ["Ga", 0.834, 0.5009, 0.0529], ["Ga", 0.9996, 0.8344, 0.0532], ["Ga", 0.0004, 0.334, 0.0528], ["N", 0.0, 0.5, 0.0662], ["N", 0.1667, 0.8333, 0.0662], ["N", 0.0, 0.0, 0.0662], ["N", 0.1667, 0.3333, 0.0662], ["N", 0.3333, 0.6667, 0.0662], ["N", 0.3333, 0.1667, 0.0662], ["N", 0.5, 0.5, 0.0662], ["N", 0.6667, 0.8333, 0.0662], ["N", 0.5, 0.0, 0.0662], ["N", 0.6667, 0.3333, 0.0662], ["N", 0.8333, 0.6667, 0.0662], ["N", 0.8333, 0.1667, 0.0662], ["Ga", 0.0, 0.5, 0.1063], ["Ga", 0.1667, 0.8333, 0.1063], ["Ga", 0.0, 0.0, 0.1063], ["Ga", 0.1667, 0.3333, 0.1063], ["Ga", 0.3333, 0.6667, 0.1063], ["Ga", 0.3333, 0.1667, 0.1063], ["Ga", 0.5, 0.5, 0.1063], ["Ga", 0.6667, 0.8333, 0.1063], ["Ga", 0.5, 0.0, 0.1063], ["Ga", 0.6667, 0.3333, 0.1063], ["Ga", 0.8333, 0.6667, 0.1063], ["Ga", 0.8333, 0.1667, 0.1063], ["N", 0.1667, 0.6667, 0.1194], ["N", 0.3333, 1.0, 0.1194], ["N", 0.1667, 0.1667, 0.1194], ["N", 0.3333, 0.5, 0.1194], ["N", 0.5, 0.8333, 0.1194], ["N", 0.5, 0.3333, 0.1194], ["N", 0.6667, 0.6667, 0.1194], ["N", 0.8333, 1.0, 0.1194], ["N", 0.6667, 0.1667, 0.1194], ["N", 0.8333, 0.5, 0.1194], ["N", 0.0, 0.8333, 0.1194], ["N", 1.0, 0.3333, 0.1194], ["Ga", 0.1667, 0.6667, 0.1594], ["Ga", 0.3333, 1.0, 0.1594], ["Ga", 0.1667, 0.1667, 0.1594], ["Ga", 0.3333, 0.5, 0.1594], ["Ga", 0.5, 0.8333, 0.1594], ["Ga", 0.5, 0.3333, 0.1594], ["Ga", 0.6667, 0.6667, 0.1594], ["Ga", 0.8333, 1.0, 0.1594], ["Ga", 0.6667, 0.1667, 0.1594], ["Ga", 0.8333, 0.5, 0.1594], ["Ga", 0.0, 0.8333, 0.1594], ["Ga", 1.0, 0.3333, 0.1594], ["N", 0.0, 0.5, 0.1725], ["N", 0.1667, 0.8333, 0.1725], ["N", 0.0, 0.0, 0.1725], ["N", 0.1667, 0.3333, 0.1725], ["N", 0.3333, 0.6667, 0.1725], ["N", 0.3333, 0.1667, 0.1725], ["N", 0.5, 0.5, 0.1725], ["N", 0.6667, 0.8333, 0.1725], ["N", 0.5, 0.0, 0.1725], ["N", 0.6667, 0.3333, 0.1725], ["N", 0.8333, 0.6667, 0.1725], ["N", 0.8333, 0.1667, 0.1725], ["Ga", 0.0, 0.5, 0.2125], ["Ga", 0.1667, 0.8333, 0.2125], ["Ga", 0.0, 0.0, 0.2125], ["Ga", 0.1667, 0.3333, 0.2125], ["Ga", 0.3333, 0.6667, 0.2125], ["Ga", 0.3333, 0.1667, 0.2125], ["Ga", 0.5, 0.5, 0.2125], ["Ga", 0.6667, 0.8333, 0.2125], ["Ga", 0.5, 0.0, 0.2125], ["Ga", 0.6667, 0.3333, 0.2125], ["Ga", 0.8333, 0.6667, 0.2125], ["Ga", 0.8333, 0.1667, 0.2125], ["N", 0.1667, 0.6667, 0.2256], ["N", 0.3333, 1.0, 0.2256], ["N", 0.1667, 0.1667, 0.2256], ["N", 0.3333, 0.5, 0.2256], ["N", 0.5, 0.8333, 0.2256], ["N", 0.5, 0.3333, 0.2256], ["N", 0.6667, 0.6667, 0.2256], ["N", 0.8333, 1.0, 0.2256], ["N", 0.6667, 0.1667, 0.2256], ["N", 0.8333, 0.5, 0.2256], ["N", 0.0, 0.8333, 0.2256], ["N", 1.0, 0.3333, 0.2256], ["H", 0.3333, 1.0, 0.2465], ["H", 0.1667, 0.1667, 0.2465], ["H", 0.3333, 0.5, 0.2465], ["H", 0.5, 0.8333, 0.2465], ["H", 0.6667, 0.6667, 0.2465], ["H", 0.6667, 0.1667, 0.2465], ["H", 0.8333, 0.5, 0.2465], ["H", 0.0, 0.8333, 0.2465], ["H", 1.0, 0.3333, 0.2465], ["O", 0.1841, 0.3055, 0.8698], ["O", 0.2992, 0.6474, 0.9608], ["Mg", 0.1382, 0.5349, 0.6845], ["O", 0.2671, 0.0174, 0.8076], ["Ga", 0.3299, 0.0037, 0.6261], ["O", 0.7739, 0.9446, 0.7066], ["O", 0.586, 0.1201, 0.8175], ["Ga", 0.6855, 0.6876, 0.6284], ["O", 0.9609, 0.7151, 0.8089], ["O", 0.8314, 0.413, 0.8123], ["O", 0.0144, 0.7645, 0.9183], ["O", 0.0455, 0.9178, 0.858], ["Ga", 0.8381, 0.3606, 0.9444], ["O", 0.946, 0.4313, 0.6615], ["O", 0.9869, 0.3445, 0.7627], ["Ga", 0.8503, 0.0108, 0.6292], ["Ga", 0.9461, 0.7491, 0.8441], ["O", 0.9811, 0.4774, 0.6123], ["Mg", 0.6924, 0.4131, 0.7835], ["O", 0.3302, 0.2261, 0.7642], ["Mg", 0.9036, 0.1486, 0.6936], ["Ga", 0.9968, 0.7012, 0.6959], ["Ga", 0.1891, 0.0505, 0.8397], ["O", 0.8139, 0.2474, 0.7089], ["O", 0.8417, 0.6093, 0.866], ["Ga", 0.1077, 0.3031, 0.7417], ["Ga", 0.7444, 0.0594, 0.9178], ["O", 0.6759, 0.3377, 0.9627], ["Ga", 0.7649, 0.2504, 0.8324], ["Ga", 0.028, 0.2757, 0.886], ["Mg", 0.999, 0.8696, 0.947], ["Ga", 0.9902, 0.558, 0.7981], ["Ga", 0.5086, 0.5267, 0.8983], ["O", 0.1621, 0.8682, 0.6123], ["O", 0.3686, 0.1527, 0.8541], ["O", 0.638, 0.2006, 0.6606], ["O", 0.4911, 0.4731, 0.8636], ["O", 0.8498, 0.4745, 0.9135], ["O", 0.1218, 0.2886, 0.6112], ["Ga", 0.6428, 0.1546, 0.7281], ["Ga", 0.3443, 0.8464, 0.6875], ["Ga", 0.3423, 0.9743, 0.9485], ["O", 0.5027, 0.964, 0.7076], ["Ga", 0.1391, 0.0513, 0.6955], ["Ga", 0.8086, 0.818, 0.6896], ["Ga", 0.4195, 0.3949, 0.7839], ["O", 0.6904, 0.6414, 0.9132], ["O", 0.4381, 0.4388, 0.7095], ["O", 0.5428, 0.6173, 0.6553], ["Mg", 0.2253, 0.2301, 0.6385], ["Ga", 0.5561, 0.4965, 0.6809], ["O", 0.1638, 0.8617, 0.9648], ["Ga", 0.4455, 0.1558, 0.8177], ["Ga", 0.5025, 0.317, 0.8687], ["O", 0.3446, 0.1726, 0.6124], ["Ga", 0.18, 0.0862, 0.782], ["O", 0.3552, 0.69, 0.6782], ["O", 0.3608, 0.9845, 0.6622], ["O", 0.8305, 0.8447, 0.6524], ["O", 0.1446, 0.4292, 0.7141], ["O", 0.9297, 0.115, 0.9106], ["O", 0.0405, 0.1443, 0.7683], ["O", 0.8874, 0.2851, 0.8667], ["Mg", 0.6728, 0.1111, 0.7838], ["Ga", 0.5184, 0.3246, 0.9454], ["Ga", 0.2242, 0.345, 0.834], ["O", 0.0065, 0.0373, 0.9614], ["O", 0.1569, 0.1683, 0.8177], ["O", 0.7276, 0.2133, 0.9176], ["O", 0.0543, 0.1378, 0.7145], ["O", 0.0722, 0.925, 0.7622], ["Ga", 0.6569, 0.1559, 0.626], ["O", 0.8184, 0.1407, 0.8107], ["Ga", 0.8558, 0.6406, 0.9022], ["O", 0.0849, 0.3775, 0.92], ["O", 0.3192, 0.8365, 0.9245], ["Mg", 0.9413, 0.9741, 0.7421], ["Ga", 0.2321, 0.5133, 0.7905], ["O", 0.0963, 0.3795, 0.8152], ["Ga", 0.8992, 0.5502, 0.6374], ["O", 0.4145, 0.5866, 0.9201], ["O", 0.1883, 0.332, 0.9628], ["O", 0.6637, 0.3129, 0.6091], ["Ga", 0.6572, 0.663, 0.949], ["Ga", 0.2521, 0.4859, 0.939], ["Ga", 0.6407, 0.6353, 0.7393], ["O", 0.7992, 0.7784, 0.7555], ["O", 0.8955, 0.5672, 0.7658], ["O", 0.2822, 0.4447, 0.7601], ["O", 0.3624, 0.4793, 0.8109], ["O", 0.7039, 0.6406, 0.7024], ["O", 0.5264, 0.4824, 0.963], ["Ga", 0.7755, 0.3604, 0.6841], ["Ga", 0.3673, 0.6047, 0.6466], ["O", 0.8417, 0.6683, 0.613], ["Ga", 0.5646, 0.3713, 0.6304], ["O", 0.5189, 0.7048, 0.7343], ["O", 0.6549, 0.2962, 0.8617], ["O", 0.5957, 0.7733, 0.9646], ["O", 0.9856, 0.9862, 0.6108], ["Ga", 0.9792, 0.2328, 0.7926], ["O", 0.8628, 0.2036, 0.9612], ["O", 0.7931, 0.1308, 0.6098], ["O", 0.6869, 0.2682, 0.7592], ["O", 0.5198, 0.3376, 0.8072], ["O", 0.4974, 0.3474, 0.9094], ["O", 0.1749, 0.6381, 0.7927], ["O", 0.5883, 0.2716, 0.7071], ["O", 0.7156, 0.479, 0.6562], ["O", 0.8825, 0.5209, 0.707], ["O", 0.1698, 0.7273, 0.7012], ["O", 0.6114, 0.8874, 0.9155], ["Ga", 0.0183, 0.1994, 0.9446], ["O", 0.9933, 0.5127, 0.9614], ["O", 0.9978, 0.7179, 0.6571], ["O", 0.2042, 0.4369, 0.6552], ["O", 0.6911, 0.8421, 0.6113], ["O", 0.6618, 0.021, 0.7501], ["O", 0.4394, 0.3085, 0.6594], ["O", 0.4907, 0.0142, 0.6108], ["O", 0.3736, 0.1541, 0.9602], ["Ga", 0.7823, 0.3374, 0.8877], ["Mg", 0.3458, 0.5394, 0.7221], ["Ga", 0.0194, 0.8741, 0.6367], ["O", 0.932, 0.1608, 0.6539], ["O", 0.3571, 0.6705, 0.6137], ["Ga", 0.0295, 0.3499, 0.6365], ["Ga", 0.9356, 0.7507, 0.7716], ["Ga", 0.4639, 0.8043, 0.9394], ["Mg", 0.4382, 0.2877, 0.7304], ["Mg", 0.1217, 0.6937, 0.9384], ["O", 0.5779, 0.4794, 0.7604], ["O", 0.4916, 0.9676, 0.9642], ["O", 0.1335, 0.0419, 0.6574], ["O", 0.9864, 0.8638, 0.7041], ["Ga", 0.4578, 0.1627, 0.6798], ["O", 0.3167, 0.1176, 0.7062], ["Ga", 0.6001, 0.8853, 0.7244], ["O", 0.553, 0.5065, 0.6098], ["O", 0.8292, 0.7189, 0.9649], ["Mg", 0.8858, 0.4143, 0.7405]]}, "definitions": "The barrier for holes is the channel's valence edge less the insulator's, and that for electrons is the insulator's conduction edge less the channel's. By our own rule, the glass's valence edge passes over one filled level for every 20 anions, which in oxides usually puts it 0.2 to 0.7 eV under the highest, and with nitrogen can put it further. Its conduction edge passes over up to as many empty levels that are spread over fewer than ten atoms.", "run_times": ["r²SCAN and HSE06 on the channel's crystal (4 atoms): 11 s on 16 vCPUs (Intel Xeon).", "melt, quench and vibrations of the glass with PET-MAD, 6 runs (120 atoms): 1,311 to 3,586 s each on 4 vCPUs (AMD EPYC, Intel Xeon).", "r²SCAN relaxation of the glass in the DFT code, 6 runs (120 atoms): 123 to 498 s each on 16 vCPUs (AMD EPYC, Intel Xeon).", "levels of the glass in the DFT code, once with HSE06 and twice with dielectric-dependent PBE0, 6 runs (120 atoms): 364 to 600 s each on 16 vCPUs (AMD EPYC).", "melt and quench of the insulator on the channel with PET-MAD, 10 runs (309 atoms): 1,534 to 2,349 s each on 16 vCPUs (AMD EPYC).", "r²SCAN relaxation of the stack in the DFT code, 10 runs (399 atoms): 363 to 916 s each on 16 vCPUs (Intel Xeon)."]}